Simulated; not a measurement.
{"formula": "Zr6NiTe2", "space_group": "P-62m", "property": "orbital make-up of the electronic states", "method": {"name": "r²SCAN, with Löwdin's projections of the states", "program": "our DFT code", "known_error": "In our tests on 61 crystals, our DFT code and VASP agreed within 0.05 eV on a centre and 1 point on a share nine times in ten, but another choice of orbitals often changes a share by 10 to 60% of itself, and typically moves a centre by 0.1 eV, or by 0.3 for an early metal's d and 0.7 for a metal's p."}, "notes": ["Our DFT code projects the states on free atoms' orbitals, made orthogonal by Löwdin's method, and our own script averages over energy, so counts and shares are approximate.", "A shell's centre is the mean energy of the middle 80% of its filled states, over all its element's atoms, and its marks are the means around their 10% and 90% points. Its count includes its share of the bonds, so a formally empty shell has one too.", "Energies are from the Fermi level, and states are counted down to −12 eV, or −17 for Zr 4d, Te 5s and Te 5p. A shell may have gaps between its marks, so its centre is a mean and needn't be a level. Weight in a distant band can pull a mark far out, and the centre too.", "Densities of states are of both spins, and are converged to about 5%, except beside narrow peaks and in dips. Those at the Fermi level are averaged over about 0.1 eV, so beside a steep edge they take in its tail.", "The rest of the states lies in shells that aren't named, such as most elements' outer s, or in no orbital, as between the atoms. Most metals' empty p shells aren't projected on, so their neighbours' counts and shares take in part of that weight.", "These states are calculated without spin–orbit coupling, which would split Te 5p."], "structure": {"cell": {"a": 7.709, "c": 3.717}, "sites": [["Zr", "3f", 0.407, 0, 0], ["Zr", "3g", 0.7621, 0, 0.5], ["Ni", "1a", 0, 0, 0], ["Te", "2d", "1/3", "2/3", 0.5]], "relaxed_in": "r²SCAN", "starting_structure": "a calculated one from the Materials Project"}, "values": {"filled_shells": {"Zr 4d": {"electrons_per_atom": 3.2, "centre_eV": -1.86, "lower_mark_eV": -5.1, "upper_mark_eV": -0.4}, "Ni 3d": {"electrons_per_atom": 8.7, "centre_eV": -2.58, "lower_mark_eV": -3.0, "upper_mark_eV": -1.2}, "Te 5s": {"electrons_per_atom": 1.6, "centre_eV": -13.2, "lower_mark_eV": -13.6, "upper_mark_eV": -11.6}, "Te 5p": {"electrons_per_atom": 4.2, "centre_eV": -5.16, "lower_mark_eV": -6.3, "upper_mark_eV": -3.0}}, "states_at_the_fermi_level_per_eV_per_atom": 0.5, "mean_states_per_eV_per_atom_in_ranges_from_the_fermi_level": {"−1.5 to 0 eV": 0.92, "−0.3 to 0 eV": 0.58, "0 to 0.3 eV": 0.54, "0 to 1.5 eV": 0.83}, "shares_at_the_fermi_level_percent": {"Zr 4d": 82, "Ni 3d": 9, "Te 5p": 2, "the rest": 7}, "states_at_the_fermi_level_per_eV_per_atom_of_its_element": {"Zr 4d": 0.62, "Ni 3d": 0.38, "Te 5s": 0.007, "Te 5p": 0.035}}, "ground_state": {"method": "r²SCAN", "program": "our DFT code", "energy_above_hull_meV_per_atom": 0, "magnetic_order": "none"}, "notes_on_the_results": {"notes": ["Within 1.5 eV of the Fermi level the density of states, per eV and atom and averaged over about 0.1 eV, is highest (1.26) at +1.30 eV. Within 1.5 eV of the Fermi level it is lowest (0.50) at the Fermi level."]}, "run_times": {"this_property": ["Our DFT code, r²SCAN single point with density of states (9 atoms, 360 k-points, 1,800-point k-mesh for the density of states): 27 s on 16 vCPUs (AMD EPYC)."]}}